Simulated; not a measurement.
{"formula": "La2Zn3", "space_group": "Fdd2", "property": "plasma frequency and Fermi velocity", "method": {"name": "r²SCAN", "program": "The DFT code and BoltzTraP2 26.3.1", "known_error": "In our tests on 28 metals, its plasma frequencies missed the measured ones by 13% in the median and were mostly too high, most of all in the magnets Fe and FeSn, at 1.7 and 2.6 times the measured."}, "notes": ["BoltzTraP2 interpolated the bands from 387 irreducible k-points. The sums over the Fermi surface are at 300 K, without spin–orbit coupling. The plasma frequency is Drude's, unscreened. All electrons are taken to have one mean free path λ, which isn't calculated. Correlations that make electrons heavier are left out."], "values": {"plasma_frequency_eV": 2.4, "rms_fermi_velocity_1e5_m_per_s": 2.31, "resistivity_times_mean_free_path_1e-16_ohm_m2": 20.9, "lowest_plasma_frequency_eV": 2.12, "highest_plasma_frequency_eV": 2.66, "resistivity_times_mean_free_path_along_best_axis_1e-16_ohm_m2": 17.3, "resistivity_times_mean_free_path_along_worst_axis_1e-16_ohm_m2": 25.8}, "structure": {"cell": {"a": 9.842, "b": 16.201, "c": 5.961}, "sites": [["La", "16b", 0.085, 0.2031, 0], ["Zn", "8a", 0, 0, 0.2329], ["Zn", "16b", 0.083, 0.1252, 0.4922]], "relaxed_in": "r²SCAN", "starting_structure": "a calculated one from the Alexandria database"}, "ground_state": {"method": "r²SCAN", "program": "dft", "energy_above_hull_meV_per_atom": 67, "magnetic_order": "none"}, "notes_on_the_results": {"notes": ["The plasma frequency is 2.66 eV along a, 2.38 along c and 2.12 along b, with a root mean square of 2.40. On their own k-mesh, these sums have 0.98 states per eV and atom at the Fermi level.", "The resistivity times λ is 17.3 × 10⁻¹⁶ Ω m² along a, 21.2 along c and 25.8 along b, with a harmonic mean of 20.9.", "The remaining notes are on the crystal's structure and ground state.", "Another structure of this formula, one from Alexandria in space group Cmcm, lies 33 meV per atom below the crystal."]}, "run_times": {"this_property": ["r²SCAN single point with band energies, 5 runs (10 atoms, 245 k-points): from 27 s (bands at 66 k-points) to 2.7 min (bands at 387 k-points) on 16 vCPUs (Intel Xeon), summing to 6.8 min.", "BoltzTraP2, band interpolation and Boltzmann transport, 3 runs (10 atoms): from 3 s (6 bands, 66 irreducible k-points) to 4 s (7 bands, 387 irreducible k-points) on 4 vCPUs (AMD EPYC), summing to 10 s.", "Together these used 1.8 vCPU-hours."]}}